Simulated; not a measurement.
{"formula": "Mg5ZrPd4", "space_group": "P4/mmm", "property": "relaxed structure and formation energy", "method": {"name": "r²SCAN", "program": "dft", "known_error": "On alloys and other crystals with few anions or none in our tests, it missed measured formation enthalpies by 0.05 eV per atom and volumes by 1.5% on average. Its competing phases and elements may have used any of our builds. Put on one zero, their energies agreed within 0.13 meV per atom in nine of ten, but about one magnetic run in fifty ended in another state."}, "notes": ["A learned potential took the relaxation's first steps, and DFT finished it. No distortion of lower symmetry was looked for, except any that an order of spins or orbitals brings, so the crystal may be unstable against one.", "The hull is built from a list of measured and predicted phases of these elements, in the same method. Most of those were relaxed by a learned potential and then loosely by DFT, which in a few left the potential's cell as it was.", "In our tests the cohesive energies of 22 transition metals missed by 0.4 eV per atom on average, and a compound carries its elements' errors in proportion.", "The states at the Fermi level are averaged over about 0.1 eV.", "A label such as Mg1 counts that element's sites, in the structure's order.", "The formation energy is relative to hcp Mg, ω-Zr (lower in r²SCAN than its usual form) and fcc Pd (ferromagnetic in r²SCAN, unlike the real metal; the moments lower that metal by about 10 meV per Pd atom).", "Our list of phases has no other structure of this formula, so none was compared."], "caution": "Some of these results are doubtful; see the notes after them.", "values": {"formation_energy_eV_per_atom": -0.554, "energy_above_hull_meV_per_atom": 46, "cohesive_energy_eV_per_atom": 3.62, "band_gap_eV": 0.0, "states_at_fermi_level_per_eV_per_atom": 0.41, "unenhanced_sommerfeld_coefficient_mJ_per_K2_per_mol_of_atoms": 0.98, "density_g_per_cm3": 6.22, "volume_Å3_per_atom": 17.06, "magnetic_order": "antiferromagnetic", "kind_of_order_is_decided_in_this_method": true, "net_moment_μB_per_formula_unit": 0.0, "dimensions_of_bonding": 3, "is_polar": false, "nearest_neighbours_Å": {"Mg–Pd": 2.73, "Zr–Zr": 3.11}, "neighbours": {"Mg1": "8 Pd at 2.74 Å and 4 Mg at 3.11 Å", "Mg2": "8 Pd at 2.73 Å and 4 Mg at 3.11 Å", "Mg3": "4 Pd at 2.73 Å, 4 Mg at 3.11 Å and 4 Zr at 3.21 Å", "Zr": "4 Zr at 3.11 Å and 8 Mg at 3.21 Å [cuboctahedron]", "Pd1": "8 Mg (4 at 2.73 and 4 at 2.74 Å) and 4 Pd at 3.11 Å", "Pd2": "8 Mg at 2.73 Å and 4 Pd at 3.11 Å"}, "shortest_distances_of_other_pairs_Å": {"Zr–Pd": 3.94}, "lowest_mixture_of_other_formulas": [{"formula": "Mg2Pd", "space_group": "Fd-3m", "share_of_atoms": 0.45, "formation_energy_eV_per_atom": -0.528, "structure_is_from": "the Materials Project"}, {"formula": "MgPd", "space_group": "Pm-3m", "share_of_atoms": 0.3, "formation_energy_eV_per_atom": -0.717, "structure_is_from": "the Materials Project"}, {"formula": "MgZr2Pd2", "space_group": "P4_2/mnm", "share_of_atoms": 0.25, "formation_energy_eV_per_atom": -0.592, "structure_is_by_analogy": true}], "energy_above_that_mixture_meV_per_atom": 46}, "structure": {"cell": {"a": 3.11, "c": 17.632}, "sites": [["Mg", "1a", 0, 0, 0], ["Mg", "2g", 0, 0, 0.1847], ["Mg", "2g", 0, 0, 0.3677], ["Zr", "1d", 0.5, 0.5, 0.5], ["Pd", "2h", 0.5, 0.5, 0.0925], ["Pd", "2h", 0.5, 0.5, 0.2763]], "relaxed_in": "r²SCAN", "before_relaxation": {"source": "a calculated one from the Alexandria database", "space_group": "P4/mmm", "cell": {"a": 3.226, "c": 16.688}, "sites": [["Mg", "1a", 0, 0, 0], ["Mg", "2g", 0, 0, 0.1857], ["Mg", "2g", 0, 0, 0.3698], ["Zr", "1d", 0.5, 0.5, 0.5], ["Pd", "2h", 0.5, 0.5, 0.0928], ["Pd", "2h", 0.5, 0.5, 0.2786]]}}, "notes_on_the_results": {"notes": ["DFT often gives a metal weak moments that the real one lacks, so this one's may not be real.", "In its magnetic order, a distortion strains the crystal by up to 0.6% and shifts atoms by up to 0.03 Å, which is averaged out in the structure that is given."]}, "run_times": {"relaxation_and_ground_state": ["The learned potential PET-MAD, first guess at the structure, which DFT may not use (10 atoms): 14 s on 4 vCPUs (AMD EPYC).", "r²SCAN single point, 9 runs (10 atoms): from 13 s (196 k-points, spin-polarised, light settings) to 53 s (512 k-points, spin-polarised) on 4 vCPUs (AMD EPYC), summing to 4.2 min.", "r²SCAN single point, 10 runs (spin-polarised): from 19 s (20 atoms, 128 k-points, light settings) to 1.7 min (40 atoms, 128 k-points) on 16 vCPUs (AMD EPYC), summing to 8.1 min.", "r²SCAN relaxation, 8 runs (spin-polarised): from 19 s (10 atoms, 288 k-points, 6 steps) to 4.8 min (40 atoms, 128 k-points, 10 steps) on 16 vCPUs (AMD EPYC), summing to 17 min.", "r²SCAN single point, 4 runs (20 atoms, 128 k-points, spin-polarised, light settings): 21 s to 2.2 min each on 16 vCPUs (AMD EPYC), summing to 3.7 min.", "r²SCAN single point (20 atoms, 98 k-points, spin-polarised, light settings): 35 s on 4 vCPUs (AMD EPYC).", "r²SCAN single point with band energies (40 atoms, 128 k-points, bands at 97 k-points, spin-polarised): 3.3 min on 16 vCPUs (AMD EPYC).", "Together these used 8.8 vCPU-hours."]}}